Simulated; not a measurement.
{"property": "capture of carriers at a defect's level", "host": "β-Ga₂O₃", "formula": "Ga2O3", "space_group": "C2/m", "defect": "C on a site of O next to Zr on a site of Ga", "symbol": "C_O–Zr_Ga", "level": "(+3/+2)", "lies_on": "site 1 of O's 3 kinds (3 Ga at a mean 1.91 Å in the crystal) and site 2 of Ga's 2 kinds (6 O at a mean 2.00 Å in the crystal)", "series": ["Capture at the levels of C_O–Zr_Ga in β-Ga₂O₃", "Capture at the (+3/+2) level of C_O in β-Ga₂O₃, alone and with a neighbouring defect", "Capture at the (+3/+2) level of Zr_Ga in β-Ga₂O₃, alone and with a neighbouring defect"], "method": "Every value is calculated by DFT, and not measured, in our plane-wave PAW DFT code. Each is under its method's name: the screened hybrid HSE06; DD-r²SCAN, which is r²SCAN with a share of 1/ε∞ = 0.265 of unscreened exact exchange; the middle-range hybrid HISS; or plain r²SCAN, whose gap is too narrow. The cell has 170 sites, on r²SCAN's lattice, with one mean-value k-point and smooth cutoffs centred on 510 eV (HSE06 and HISS) and 540 eV (DD-r²SCAN and r²SCAN). Each charge's start came from a search of many sites, shapes and spins in r²SCAN and HSE06, on an earlier build. HSE06 relaxed those starts. To find two states that a downhill path joins, one charge's structure is then given the other charge and relaxed. Each method relaxed both states at those spins, and followed each along the line through the minima, with closed shells kept unpolarised. Lower electronic states were searched for at both minima's structures, and not at the other points. The points take a looser SCF tolerance than the default, which moved a test's energy by under 0.2 meV. Where the carrier leaves its orbital on the defect, the difference of the two curves is extended as a straight line. Levels have Kumagai and Oba's correction (Phys. Rev. B 89, 195205), and count from that method's own band edges. The ions beyond the cell are added, as a second vibration that a point charge displaces, to the relaxation energies, Huang–Rhys factors, light, barriers and cross-sections. Cross-sections follow Alkauskas, Yan and Van de Walle (Phys. Rev. B 90, 075202), on each method's anharmonic curves. All take HSE06's electron–phonon coupling with the bands within 26 meV of the edge, uncorrected for the cell's charge, and a point charge's Sommerfeld factor at HSE06's harmonic mean mass. That analysis is by our own code. There is no spin–orbit coupling, dispersion term, vibrational entropy or narrowing of the gap by vibrations.", "lab_check": {"result": "This kind missed most of the marks that were set before it was compared with measurements. Only its levels passed. The figures are HSE06's, mostly for Si, Ge and GaN, and no gate oxide or silicon nitride was checked.", "levels": "Passed in HSE06 and DD-r²SCAN, and missed in the other two. 55 of 57 were found, and missed by 0.13 eV on average (10% of the gap), and by up to 0.67. DD-r²SCAN's missed by 0.13, HISS's by 0.18 and r²SCAN's by 0.28. Differences within a host missed by 0.14 eV, which is 90% of their mean size, though those over 0.2 eV had the right sign in 93% of pairs. The only three in oxides (Ga₂O₃ and ZnO) were all about 0.4 eV too shallow (34 to 71% of their depth). HSE06's gaps of GaN and AlN are 8% too narrow, and the other hybrids' 5 to 16% too wide. Oxides' gaps may be further off.", "relaxation_energies": "Missed. 20 were too large by 0.17 eV on average (53% of the measured mean), as an offset and not a factor, and the other hybrids' were larger still. In GaN about 0.07 eV of that comes from how the measured ones are defined. Changes within a host were good to 28%, and those over 0.1 eV had the right sign in 96% of pairs. Ten phonon energies were 37% too low, largely as they leave out the ions beyond the cell.", "light": "Missed. All 16 energies were too low, by 0.45 eV on average (17%; DD-r²SCAN's missed by 12% and HISS's by 11%) and by up to 1.3 in ZnO, though changes over 0.2 eV within a host all had the right sign. Ten widths in GaN were within 11% on average, but their order was unreliable.", "cross_sections": "Missed badly. 30 of 44 got a value. The 16 that release under three times their relaxation energy were off by a median factor of 10, and by up to 10⁵. The other 14 were off by a median factor of about 6,000, and by up to 10¹⁰ or more, nearly all too low, as were all 7 at attractive centres.", "barriers": "Missed. The cross-sections' own had a value for only 11, which missed by 0.02 eV on average, or as much as their size. Of the 16 classical barriers on the curves, 8 were under 0.1 eV, and the rest were 0.12 to 2.3 eV. So a high barrier or a small cross-section here doesn't show that the real capture is slow."}, "known_error": "A random sample, of 69 levels of 25 defects, was repeated in HSE06 in a cell about twice as large, at one k-point. In gaps over 2 eV the levels moved by 0.3% of the gap on average, the relaxation energies by 1.5% of their mean and the barriers by 5% of theirs. In narrower gaps those were 1.3%, 7% and 27%, the last mostly in a few cases. Cross-sections typically moved under twofold, but at worst by over 10⁵ (in Ge). By the later, fuller set of those repeats, about one in nine distances between the minima, and one in seven Huang–Rhys factors, moved by 10% or more. Searching 26 crossings in all coordinates changed their barriers by about 20% of their mean, and lowered 5 by over 0.1 eV. In a small cell, VASP's HSE06 repeated 172 sums of the two relaxation energies to 0.3% of their mean in the wider gaps, and to 0.5% in the narrower. In one more it ended in another electronic state, and was 55% higher. A barrier that rests on an extended curve is rough. Searching 61 defects again, with three times the random moves, found a lower state at 7 of their 183 stable charges (4%).", "definitions": "Q is the mass-weighted distance along the straight line from the higher charge's minimum (x = 0) to the lower's (x = 1). A charge's relaxation energy is its energy at the other's structure above its own minimum. Its phonon energy is from the cell's curvature along Q about that minimum, and its Huang–Rhys factor counts the phonons in its relaxation. A barrier on the curves is the least classical energy at which the two states meet, with the carrier at its band's edge. Tunnelling or a crossing off the line can make a real activation energy far lower, and a repulsive centre's field adds to it. Marcus's is (released − λ)²/4λ, for the mean relaxation energy λ, where the two are within twofold. A capture is inverted if it releases more than the final charge's relaxation energy. Light's energies are vertical ones, between the level and that band's edge. They're given where they lie in the gap and both charges keep the carrier on the defect, and don't show that it glows. A width is at half height, for a Gaussian. It takes one vibration along the line for all those in the cell, and so is narrower than they would give wherever soft and stiff ones both take part. A cross-section is for direct capture by many phonons alone, into one final structure, and is the coefficient over √(3kT/m), with the density-of-states mass. It leaves out capture through excited or hydrogen-like states, other vibrations, Auger capture and light, so a real one can be far larger. The carrier is taken to be in its band, though many oxides trap holes by themselves. A host's atom between the sites, with an empty site beside it, has sometimes just swung aside by about 1 Å, with its bonds whole. A small v is a vacancy.", "notes_with_values_in_HSE06_unless_they_name_another_method": ["In this host HSE06 traps a hole with no defect, about 0.24 eV from its band's edge. So a defect binds one only by as much as its level is deeper than that.", "Some of these results are doubtful; see the notes after them."], "band_gap_eV": {"HSE06": 4.21, "DD-r²SCAN": 5.54, "HISS": 5.39, "r²SCAN": 3.02}, "level_above_valence_band_eV": {"HSE06": 1.86, "DD-r²SCAN": 2.51, "HISS": 2.52, "r²SCAN": 0.91}, "distance_between_the_minima_u½Å": {"HSE06": 3.68, "DD-r²SCAN": 3.8, "HISS": 3.9, "r²SCAN": 3.11}, "longest_move_of_an_atom_Å": {"HSE06": 0.27, "DD-r²SCAN": 0.28, "HISS": 0.28, "r²SCAN": 0.21}, "part_of_each_relaxation_energy_from_ions_beyond_the_cell_eV": 0.3, "states": [{"charge": 3, "net_spin_μB": 0, "structure_in_HSE06": "One O lies between the sites, with 1 C at 1.26 Å and 2 Ga at 2.01 to 2.52 Å. One C lies 0.82 Å from a 3-fold site of O, with 1 O at 1.26 Å and 2 Ga at 2.02 to 2.15 Å. One Zr lies on a 6-fold site of Ga, with 5 O at 2.00 to 2.14 Å. A 3-fold site of O is empty, 1.12 Å from the O, 2.30 Å from the C and 4.84 Å from the Zr.", "relaxation_energy_eV": {"HSE06": 1.31, "DD-r²SCAN": 1.42, "HISS": 1.48, "r²SCAN": 1.14}, "phonon_energy_meV": {"HSE06": 25, "DD-r²SCAN": 26, "HISS": 26, "r²SCAN": 27}, "Huang_Rhys_factor": {"HSE06": 45.0, "DD-r²SCAN": 48.0, "HISS": 50.0, "r²SCAN": 35.0}}, {"charge": 2, "net_spin_μB": 1, "structure_in_HSE06": "One O lies between the sites, with 1 C at 1.36 Å and 2 Ga at 1.93 to 2.36 Å. One C lies 0.69 Å from a 3-fold site of O, with 1 O at 1.36 Å, 2 Ga at 1.99 to 2.14 Å and 1 Zr at 2.33 Å. One Zr lies on a 6-fold site of Ga, with 5 O at 2.03 to 2.20 Å and 1 C at 2.33 Å. A 3-fold site of O is empty, 1.11 Å from the O, 2.41 Å from the C and 4.58 Å from the Zr.", "relaxation_energy_eV": {"HSE06": 1.47, "DD-r²SCAN": 1.55, "HISS": 1.59, "r²SCAN": 1.29}, "phonon_energy_meV": {"HSE06": 31, "DD-r²SCAN": 31, "HISS": 31, "r²SCAN": 32}, "Huang_Rhys_factor": {"HSE06": 41.0, "DD-r²SCAN": 44.0, "HISS": 46.0, "r²SCAN": 35.0}}], "electron_capture": {"reaction": "C_O–Zr_Ga(+3) + e⁻ → C_O–Zr_Ga(+2)", "centre": "attractive", "energy_released_eV": {"HSE06": 2.34, "DD-r²SCAN": 3.03, "HISS": 2.87, "r²SCAN": 2.11}, "barrier_rests_on_an_extended_curve_in": "DD-r²SCAN and HISS", "Marcus's_barrier_eV": {"HSE06": 0.16, "DD-r²SCAN": 0.4, "HISS": 0.29, "r²SCAN": 0.16}, "emitted_light_eV": {"HSE06": 0.88, "DD-r²SCAN": 1.49, "HISS": 1.28, "r²SCAN": 0.81}, "its_width_at_0_K_eV": {"HSE06": 0.53, "DD-r²SCAN": 0.54, "HISS": 0.55, "r²SCAN": 0.53}, "absorbed_light_that_frees_the_carrier_eV": {"HSE06": 3.66, "DD-r²SCAN": 4.45, "HISS": 4.35}, "doubts_on_the_cross_section": "With the coupling at C_O–Zr_Ga(+3) instead, HSE06 gives 1.7e-21 cm². An attractive centre often captures much faster through its hydrogen-like states.", "direct_multiphonon_cross_section_at_300_K_cm²": {"HSE06": 2e-15, "DD-r²SCAN": 2.2e-18, "HISS": 3.9e-17, "r²SCAN": 2.5e-15}, "its_range_among_the_hybrids_in_decades": 3.0, "in_HSE06": {"coupling_eV_per_u½Å": 0.017, "coupling_taken_at": "C_O–Zr_Ga(+2)", "Sommerfeld_factor_at_300_K": 23.0, "coefficient_at_300_K_cm³_per_s": 4.5e-08, "cross_section_cm²": {"150 K": 1.1e-15, "450 K": 3.3e-15}, "its_activation_energy_near_300_K_eV": 0.03}}, "hole_capture": {"reaction": "C_O–Zr_Ga(+2) + h⁺ → C_O–Zr_Ga(+3)", "centre": "repulsive", "energy_released_eV": {"HSE06": 1.86, "DD-r²SCAN": 2.51, "HISS": 2.52, "r²SCAN": 0.91}, "barrier_on_the_curves_eV": {"HSE06": 0.08, "r²SCAN": 0.01}, "Marcus's_barrier_eV": {"HSE06": 0.04, "DD-r²SCAN": 0.18, "HISS": 0.16, "r²SCAN": 0.02}, "emitted_light_eV": {"HSE06": 0.55, "DD-r²SCAN": 1.09, "HISS": 1.04}, "its_width_at_0_K_eV": {"DD-r²SCAN": 0.53, "HISS": 0.54}, "absorbed_light_that_frees_the_carrier_eV": {"HSE06": 3.33, "DD-r²SCAN": 4.06, "HISS": 4.11, "r²SCAN": 2.21}, "doubts_on_the_cross_section": "A point charge overstates the repulsion of so heavy or weakly screened a carrier.", "direct_multiphonon_cross_section_at_300_K_cm²": {"HSE06": 1.4e-24, "DD-r²SCAN": "under 1e-24", "HISS": "under 1e-24", "r²SCAN": 4.4e-24}, "in_HSE06": {"coupling_eV_per_u½Å": 0.0078, "coupling_taken_at": "C_O–Zr_Ga(+3)", "Sommerfeld_factor_at_300_K": 2.8e-09, "coefficient_at_300_K_cm³_per_s": 8.6e-18, "cross_section_cm²": {"150 K": "under 1e-24", "450 K": 3.2e-23}}}, "agreement_between_methods": {"the_level_lies": {"in the gap's lower half": "HSE06, DD-r²SCAN, HISS and r²SCAN"}, "the_lower_barrier_on_the_curves_is": {"the hole's": "HSE06, DD-r²SCAN, HISS and r²SCAN"}, "the_electron's_capture_is": {"inverted": "HSE06, DD-r²SCAN, HISS and r²SCAN"}, "the_hole's_capture_is": {"inverted": "HSE06, DD-r²SCAN and HISS", "not inverted": "r²SCAN"}, "range_of_λ_among_the_hybrids_as_percent_of_its_mean": 10}, "atoms_in_HSE06": {"orbital_that_takes_the_carrier": "By Löwdin's projections at x = 0.5 and one k-point, which can make like atoms differ, it has 50% on C1 (mostly p), 19% on O1 (mostly p) and 11% on Zr1 (mostly d), and 1% on the half of the atoms that is furthest from the defect.", "bonds_and_near_distances_that_change_most_Å_from_+3_to_+2": ["C1–Zr1 2.770 → 2.327", "O5–Ga7 2.329 → 2.111", "O2–Zr1 2.003 → 2.196", "Ga6–O2 2.255 → 2.126", "O1–C1 1.264 → 1.364", "Ga1–O1 2.009 → 1.929"], "columns": "atom | place at x = 0, in Å from the defect's middle | move to x = 1, in Å | moments at x = 0 and 1, in μB | Bader charges likewise", "nearest_atoms": ["O1 | 0.64 0.58 -0.36 | 0.03 -0.05 -0.04 | 0.00 0.19 | -1.25 -1.24", "C1 | -0.53 0.17 -0.09 | 0.00 -0.18 0.07 | 0.00 0.45 | 0.13 -0.39", "Zr1 | -1.45 -1.92 1.47 | 0.09 0.16 -0.20 | 0.00 0.13 | 2.71 2.65", "O2 | -1.59 -3.36 2.86 | 0.03 0.01 -0.09 | 0.00 0.01 | -1.33 -1.35", "Ga1 | 1.85 1.13 1.14 | -0.04 -0.03 -0.09 | 0.00 0.01 | 1.97 1.98", "Ga2 | -1.54 -0.36 -1.75 | -0.01 0.00 0.07 | 0.00 0.04 | 1.80 1.78", "O3 | -3.40 -1.82 0.98 | 0.02 0.00 0.02 | 0.00 0.01 | -1.35 -1.35", "O4 | -1.08 -3.43 0.18 | 0.01 0.00 -0.02 | 0.00 0.00 | -1.34 -1.34", "O5 | 0.53 -1.75 1.96 | 0.04 -0.12 0.09 | 0.00 0.01 | -1.36 -1.36", "O6 | -1.60 -0.31 2.87 | 0.02 -0.03 0.00 | 0.00 0.00 | -1.37 -1.37", "Ga3 | -1.44 1.28 1.52 | 0.04 0.00 -0.06 | 0.00 0.04 | 1.93 1.91", "Ga4 | 1.73 -0.53 -2.35 | -0.06 0.01 0.09 | 0.00 0.00 | 2.03 2.03", "Ga5 | 1.75 2.85 -2.39 | -0.01 0.00 0.01 | 0.00 0.00 | 2.02 2.01", "O7 | 1.88 1.16 -3.47 | -0.02 0.00 0.02 | 0.00 0.00 | -1.33 -1.33", "Ga6 | -1.41 -5.01 1.33 | -0.01 0.07 0.04 | 0.00 0.00 | 2.05 2.06", "Ga7 | 0.36 -3.43 3.56 | -0.02 0.05 -0.07 | 0.00 0.00 | 2.04 2.05"]}, "curves_in_HSE06": {"columns": "x | Q in u½Å | the cell's energy in eV above its own minimum, of C_O–Zr_Ga(+3) | of C_O–Zr_Ga(+2). Brackets mark a point that the curve leaves out, as one charge's electrons are changing their state there or before it, and a dash one that wasn't obtained.", "points": ["-1.45 | -5.34 | 2.625 | –", "-1.10 | -4.06 | 1.426 | –", "-0.75 | -2.77 | 0.624 | (2.803)", "-0.38 | -1.39 | 0.149 | 2.085", "0.00 | 0.00 | 0.000 | 1.172", "0.25 | 0.92 | 0.061 | 0.698", "0.50 | 1.84 | 0.244 | 0.332", "0.75 | 2.76 | 0.556 | 0.090", "1.00 | 3.68 | 1.016 | 0.000", "1.32 | 4.85 | 1.870 | 0.179", "1.57 | 5.78 | 2.814 | 0.636", "1.82 | 6.69 | 3.996 | 1.439", "2.06 | 7.56 | (5.414) | 2.644"]}, "host_crystal": {"primitive_cell_Å": ["0.0000 3.0398 0.0000", "-1.3888 0.0000 5.6410", "6.1283 -1.5199 0.0022"], "supercell_matrix": [[-2, -2, -1], [-4, 1, 0], [1, -1, -2]], "nearest_image_Å": 12.6, "means_over_directions_in_r²SCAN": {"optical_permittivity": 3.78, "static_permittivity": 11.0, "mean_longitudinal_optical_phonon_meV": 80}, "masses_of_one_band_and_valley_in_HSE06": {"electron": {"density_of_states": 0.27, "harmonic_mean": 0.27}, "hole": {"density_of_states": 3.7, "harmonic_mean": 3.6}}}, "notes_on_the_results": {"notes_with_values_in_HSE06_unless_they_name_another_method": ["This C_O–Zr_Ga(+3) lies 0.06 eV above the lowest that was found at that charge. The level between the two charges' lowest states is at 1.92 eV from the valence band's edge.", "C_O–Zr_Ga(+3) is never the lowest charge (a negative U), by at least 0.26 eV: +4 and +1 are equal at 2.06 eV from the valence band's edge, though their lowest states and its own aren't all on one kind of site.", "At the other charge's structure C_O–Zr_Ga(+3) has a lower electronic state than the one whose values are given: by 0.08 eV in DD-r²SCAN (net spin 0 μB).", "C_O–Zr_Ga(+2) is never the lowest charge (a negative U), by at least 0.12 eV: +4 and +1 are equal at 2.06 eV from the valence band's edge, though their lowest states and its own aren't all on one kind of site.", "In the search for starts this pair at +3 and +2 lay above its separated parts at every Fermi level, so there it isn't bound, and would last only while they can't move.", "When the lowest C_O–Zr_Ga(+3) was given an electron, it relaxed to a state 0.41 eV above the lowest C_O–Zr_Ga(+2)."]}, "run_times": ["HSE06 relaxation and search for lower electronic states in our DFT code, 4 runs (170 atoms): 28 to 35 s each on one H100.", "HSE06 in our DFT code: both charges' relaxations, the points of both curves, and the searches for lower electronic states (170 atoms): 214 s on one H100.", "HSE06 relaxation of the perfect supercell, and band edges in the primitive cell, in our DFT code (170 atoms): 19 s on one H200.", "HSE06 electron–phonon couplings with the band edges in our DFT code (170 atoms): 173 s on one H100.", "DD-r²SCAN in our DFT code: both charges' relaxations, the points of both curves, and the searches for lower electronic states (170 atoms): 316 s on one H100.", "DD-r²SCAN relaxation of the perfect supercell, and band edges in the primitive cell, in our DFT code (170 atoms): 17 s on one H200.", "HISS in our DFT code: both charges' relaxations, the points of both curves, and the searches for lower electronic states (170 atoms): 383 s on one H100.", "HISS relaxation of the perfect supercell, and band edges in the primitive cell, in our DFT code (170 atoms): 51 s on one H200.", "r²SCAN in our DFT code: both charges' relaxations, the points of both curves, and the searches for lower electronic states (170 atoms): 1,451 s on 32 vCPUs (Intel Xeon 6975P-C).", "r²SCAN relaxation of the perfect supercell, and band edges in the primitive cell, in our DFT code (170 atoms): 20 s on 32 vCPUs (AMD EPYC)."]}